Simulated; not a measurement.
{"material": "amorphous SiO₂/largely crystalline HfO₂ with an oxide layer of Lu", "family": "dipole layers between amorphous silica and largely crystalline hafnia", "design": {"dopant": "Lu", "codopant": null, "share": 50}, "added_cations_1e14_per_cm2": {"Lu": 7.26}, "method": "Learned potentials made this structure. NEP89 quenched the two films, and PET-MAD relaxed them, and then, with every mass set to 25 u, melted the middle of the stack at 5000 K, held it at 3200 K for 4.5 ps, cooled it to 1400 K in 9 ps and then to 100 K, and relaxed it. r²SCAN at 500 eV (PAW, Γ point, dipole correction) then relaxed it for up to 12 steps, towards 0.12 eV/Å. Atoms tagged 0 stayed where the potentials put them, and those tagged 2 moved as one body. The undoped stacks' and crystalline oxides' values were calculated beforehand in the DFT code, with the same PAW files. A threshold shift is the vacuum step of a blank, which is the same stack with a layer of HfO₂, less this stack's.", "check_against_measurements": "This method missed its check: for six elements, differences between mean shifts were 0.32 V off, where 0.25 was allowed and predicting no change gives 0.44. That supports a large change's direction, and not its size. The other quantities are unchecked. No measured shift was compared for Lu.", "limits": "There is no silicon channel, gate metal or fixed charge, and the layer was put at the interface by hand. The potentials have no explicit long-range electrostatics. PET-MAD's energies favour large dipoles more than r²SCAN's do, so it probably exaggerates differences between layers. The slab's free faces can set its gap. The melt's height is fixed by an assumed volume for each oxide, which the added thickness mostly repeats.", "note": "This is one small glass. Its step scatters from glass to glass by 0.6 to 1.2 V, depending on the layer, so only the mean of many is a prediction. A state's shares are as the DFT code divides it among the atoms, and another division would give other shares.", "zero_of_the_shifts": "The blank only adds HfO₂ to HfO₂, which should shift nothing, yet its vacuum step lies 0.26 ± 0.05 V from that of the stack with no layer, for an unknown cause. So the zero of these shifts is unsure by about that much, and those from the blank were mostly more negative than the measured ones. This layer's mean shift is negative from the blank and positive from the stack with no layer, so the calculation doesn't show which way it moves a threshold.", "threshold_shift_of_all_cells_V": {"mean": -0.252, "standard_error": 0.076, "cells": 128, "mean_from_the_stack_with_no_layer": 0.013}, "r2SCAN": {"vacuum_step_hafnia_less_silica_eV": -1.414, "slab_gap_eV": 4.428, "highest_filled_state_shares": {"O": 0.94, "Si": 0.0, "Hf": 0.04, "Lu": 0.02}, "lowest_empty_state_shares": {"O": 0.54, "Si": 0.04, "Hf": 0.23, "Lu": 0.19}, "threshold_shift_V": -0.482, "largest_force_left_eV_per_angstrom": 0.119, "dopants": {"Lu": {"effective_coordination_number": 5.34, "oxygen_bond_angstrom": 2.213, "share_of_its_oxygens_on_Si": 0.5, "share_of_its_oxygens_on_Hf": 0.65}}, "Si_O_Si_bridges": 40, "oxygens_on_one_Si": 16, "O_O_bonds": 0}, "structure_from_the_learned_potentials": {"cell_angstrom": [10.5, 10.5, 29.0], "elements": "O O O O Si Si O Si Si Si Si O O Si O O O O Si O O O Si O O O Si Si O Si Si Si Si O O O O Si O O O Si O Si O O O O Si O O O O O O Si Si O Si O O O O O Si O O O O Si O O Hf O O O O O O O O O O O O O O Hf O Hf O Hf O O Hf O O O O O Hf Hf O Hf O O O O O Hf O Hf Hf Hf O Hf O Hf O Hf O O O O O O Hf Hf Hf O Hf O O O Hf Hf Hf O O O O Hf Hf O O O Lu O O Lu O Lu O O O Lu Lu Lu O O O O Lu Lu", "tags": "11100110101111110100100100100100010101110111101110000011010011101010010111211112112221122211221212112121222222211222121212121112221211212112111211111111111111111111", "positions_angstrom": [[1.755, 4.144, 11.261], [7.479, 6.853, 13.385], [2.184, 6.215, 12.945], [1.158, 9.436, 7.329], [10.282, 9.322, 8.135], [6.137, 8.48, 9.854], [2.707, 1.126, 14.891], [3.871, 9.848, 6.643], [2.717, 4.821, 12.386], [7.702, 5.45, 6.595], [4.228, 0.066, 9.413], [4.158, 5.174, 11.78], [1.473, 2.454, 9.451], [7.918, 6.205, 11.968], [3.221, 6.399, 15.422], [7.737, 8.512, 9.712], [6.388, 6.367, 6.395], [3.776, 9.554, 16.469], [8.786, 3.986, 8.988], [4.925, 8.612, 6.473], [10.26, 4.543, 9.406], [4.45, 1.598, 8.965], [5.206, 7.167, 7.156], [0.334, 1.653, 12.582], [5.641, 7.363, 8.721], [8.546, 9.056, 5.555], [2.652, 7.228, 14.115], [4.771, 2.083, 7.451], [7.656, 3.997, 5.86], [1.283, 4.025, 9.634], [1.164, 9.407, 5.717], [3.706, 4.853, 8.051], [9.131, 0.048, 5.958], [4.836, 4.745, 9.297], [3.899, 6.18, 7.116], [8.129, 2.144, 12.687], [9.299, 10.493, 7.588], [7.665, 3.367, 11.739], [5.892, 8.127, 17.855], [8.159, 3.215, 10.227], [9.624, 7.906, 7.675], [8.964, 8.668, 10.742], [8.266, 5.909, 15.862], [9.556, 1.972, 13.514], [3.672, 1.623, 12.578], [0.422, 7.996, 5.309], [3.346, 10.406, 10.765], [5.722, 9.986, 9.389], [5.411, 4.864, 10.814], [3.931, 3.467, 7.22], [6.352, 2.299, 7.319], [4.395, 0.877, 6.408], [0.125, 0.099, 5.252], [2.744, 9.601, 5.458], [8.6, 9.575, 12.013], [0.268, 8.057, 15.393], [9.46, 7.758, 6.039], [9.096, 7.093, 11.299], [7.792, 2.586, 6.666], [8.871, 6.288, 5.819], [6.614, 5.976, 10.977], [6.06, 3.534, 11.546], [8.398, 4.695, 12.336], [8.246, 1.367, 5.676], [3.418, 2.316, 14.001], [8.867, 2.793, 7.877], [2.778, 3.801, 13.679], [2.251, 5.004, 8.75], [7.91, 5.144, 8.2], [7.91, 7.148, 14.931], [3.472, 9.816, 8.231], [10.23, 9.235, 9.797], [9.934, 0.821, 19.618], [0.479, 6.075, 20.108], [1.486, 9.581, 23.746], [8.467, 7.965, 18.098], [0.438, 2.62, 19.777], [8.408, 2.638, 20.082], [5.77, 9.704, 19.778], [6.729, 6.083, 23.748], [0.429, 9.612, 19.755], [0.788, 7.68, 18.232], [1.801, 7.831, 21.929], [9.544, 9.586, 23.696], [9.54, 6.09, 23.703], [8.43, 9.6, 20.11], [8.442, 6.021, 19.966], [5.581, 0.833, 23.317], [4.331, 4.34, 21.736], [8.173, 6.086, 22.226], [3.501, 1.37, 17.826], [4.639, 7.838, 19.563], [4.331, 0.833, 21.731], [7.057, 4.335, 21.933], [4.772, 7.795, 16.076], [7.056, 0.834, 21.932], [0.646, 4.577, 18.124], [4.287, 6.093, 23.694], [5.685, 6.047, 19.538], [5.676, 0.082, 14.335], [5.585, 4.335, 23.32], [4.497, 0.851, 19.593], [7.055, 7.835, 21.935], [4.659, 4.283, 19.608], [1.804, 0.833, 21.929], [9.583, 0.835, 21.742], [9.543, 2.584, 23.697], [6.73, 9.585, 23.748], [1.802, 4.337, 21.923], [2.919, 9.582, 22.212], [4.288, 9.586, 23.686], [7.248, 2.52, 18.414], [4.634, 0.751, 16.066], [0.338, 0.833, 23.323], [9.582, 4.337, 21.744], [5.581, 7.834, 23.321], [5.848, 3.936, 17.819], [0.339, 4.334, 23.324], [8.504, 0.826, 18.129], [0.336, 7.832, 23.327], [9.206, 8.204, 14.781], [1.485, 6.08, 23.747], [3.247, 9.616, 19.899], [1.486, 2.587, 23.74], [5.774, 2.458, 19.83], [0.836, 0.932, 17.918], [1.859, 2.704, 18.29], [2.922, 6.085, 22.215], [8.171, 9.585, 22.225], [4.288, 2.586, 23.685], [9.751, 4.401, 19.668], [6.73, 2.584, 23.744], [4.62, 2.692, 15.083], [1.384, 3.019, 16.365], [8.173, 2.584, 22.223], [9.823, 7.823, 19.639], [2.92, 2.586, 22.21], [3.244, 4.438, 18.079], [6.056, 0.804, 17.568], [9.584, 7.832, 21.742], [8.574, 4.073, 17.892], [1.895, 6.113, 18.639], [7.289, 9.596, 18.436], [4.33, 7.833, 21.733], [9.304, 0.664, 14.508], [0.426, 6.526, 15.873], [7.794, 9.856, 13.897], [1.384, 8.225, 14.2], [6.769, 8.27, 15.322], [1.915, 1.532, 11.25], [3.965, 8.191, 13.925], [0.663, 1.09, 15.723], [5.639, 6.015, 16.29], [3.203, 2.607, 20.056], [5.569, 8.503, 11.383], [7.188, 6.055, 17.896], [1.911, 9.458, 18.068], [4.255, 4.53, 16.197], [3.406, 7.492, 17.97], [9.876, 3.099, 14.619], [0.573, 9.407, 16.253], [3.241, 6.081, 20.14], [4.494, 9.808, 12.624], [10.134, 4.586, 16.131]]}, "structure_after_r2SCAN": {"cell_angstrom": [10.5, 10.5, 29.0], "elements": "O O O O Si Si O Si Si Si Si O O Si O O O O Si O O O Si O O O Si Si O Si Si Si Si O O O O Si O O O Si O Si O O O O Si O O O O O O Si Si O Si O O O O O Si O O O O Si O O Hf O O O O O O O O O O O O O O Hf O Hf O Hf O O Hf O O O O O Hf Hf O Hf O O O O O Hf O Hf Hf Hf O Hf O Hf O Hf O O O O O O Hf Hf Hf O Hf O O O Hf Hf Hf O O O O Hf Hf O O O Lu O O Lu O Lu O O O Lu Lu Lu O O O O Lu Lu", "tags": "11100110101111110100100100100100010101110111101110000011010011101010010111211112112221122211221212112121222222211222121212121112221211212112111211111111111111111111", "positions_angstrom": [[1.773, 4.132, 11.216], [7.453, 6.915, 13.278], [2.109, 6.27, 12.818], [1.158, 9.436, 7.329], [10.282, 9.322, 8.135], [6.161, 8.494, 9.825], [2.728, 1.221, 14.737], [3.871, 9.848, 6.643], [2.716, 4.89, 12.297], [7.702, 5.45, 6.595], [4.239, 0.066, 9.396], [4.149, 5.303, 11.706], [1.443, 2.457, 9.39], [7.928, 6.244, 11.893], [3.16, 6.478, 15.293], [7.757, 8.533, 9.667], [6.388, 6.367, 6.395], [3.758, 9.672, 16.301], [8.786, 3.986, 8.988], [4.925, 8.612, 6.473], [10.249, 4.543, 9.42], [4.45, 1.598, 8.965], [5.206, 7.167, 7.156], [0.294, 1.718, 12.535], [5.641, 7.363, 8.721], [8.546, 9.056, 5.555], [2.592, 7.291, 13.98], [4.771, 2.083, 7.451], [7.656, 3.997, 5.86], [1.273, 4.025, 9.606], [1.164, 9.407, 5.717], [3.706, 4.853, 8.051], [9.131, 0.048, 5.958], [4.845, 4.749, 9.268], [3.899, 6.18, 7.116], [8.063, 2.181, 12.653], [9.299, 10.493, 7.588], [7.625, 3.418, 11.71], [5.895, 8.25, 17.692], [8.121, 3.22, 10.207], [9.624, 7.906, 7.675], [8.987, 8.69, 10.695], [8.26, 6.018, 15.725], [9.503, 2.033, 13.447], [3.66, 1.734, 12.423], [0.422, 7.996, 5.309], [3.336, 10.387, 10.726], [5.734, 9.998, 9.358], [5.409, 4.93, 10.774], [3.931, 3.467, 7.22], [6.352, 2.299, 7.319], [4.395, 0.877, 6.408], [0.125, 0.099, 5.252], [2.744, 9.601, 5.458], [8.634, 9.642, 11.927], [0.252, 8.184, 15.222], [9.46, 7.758, 6.039], [9.124, 7.123, 11.249], [7.792, 2.586, 6.666], [8.871, 6.288, 5.819], [6.635, 6.013, 10.897], [6.023, 3.606, 11.54], [8.394, 4.733, 12.282], [8.246, 1.367, 5.676], [3.452, 2.407, 13.859], [8.867, 2.793, 7.877], [2.835, 3.913, 13.612], [2.251, 5.004, 8.75], [7.91, 5.144, 8.2], [7.892, 7.256, 14.802], [3.472, 9.816, 8.231], [10.268, 9.249, 9.783], [9.949, 0.96, 19.427], [0.489, 6.21, 19.915], [1.504, 9.727, 23.551], [8.478, 8.103, 17.912], [0.454, 2.762, 19.598], [8.42, 2.78, 19.892], [5.795, 9.836, 19.61], [6.746, 6.229, 23.553], [0.448, 9.76, 19.572], [0.804, 7.83, 18.057], [1.818, 7.977, 21.734], [9.562, 9.732, 23.501], [9.558, 6.236, 23.508], [8.452, 9.744, 19.917], [8.45, 6.159, 19.773], [5.599, 0.979, 23.122], [4.349, 4.486, 21.541], [8.191, 6.233, 22.032], [3.522, 1.503, 17.654], [4.649, 7.97, 19.381], [4.348, 0.98, 21.536], [7.074, 4.481, 21.738], [4.73, 7.885, 15.94], [7.073, 0.981, 21.737], [0.66, 4.703, 17.945], [4.304, 6.239, 23.499], [5.682, 6.171, 19.358], [5.666, 0.164, 14.203], [5.603, 4.481, 23.125], [4.526, 0.978, 19.415], [7.073, 7.981, 21.74], [4.676, 4.409, 19.415], [1.822, 0.979, 21.734], [9.601, 0.981, 21.547], [9.56, 2.731, 23.502], [6.747, 9.731, 23.554], [1.819, 4.483, 21.728], [2.936, 9.729, 22.018], [4.306, 9.732, 23.491], [7.26, 2.651, 18.228], [4.646, 0.851, 15.922], [0.356, 0.979, 23.128], [9.6, 4.483, 21.548], [5.598, 7.98, 23.126], [5.849, 4.045, 17.634], [0.357, 4.48, 23.129], [8.519, 0.96, 17.94], [0.354, 7.978, 23.132], [9.186, 8.312, 14.64], [1.503, 6.226, 23.552], [3.268, 9.753, 19.708], [1.503, 2.733, 23.545], [5.796, 2.586, 19.655], [0.852, 1.074, 17.736], [1.882, 2.841, 18.119], [2.939, 6.231, 22.02], [8.189, 9.731, 22.03], [4.306, 2.732, 23.49], [9.762, 4.537, 19.48], [6.747, 2.73, 23.549], [4.674, 2.754, 14.919], [1.447, 3.165, 16.177], [8.191, 2.73, 22.028], [9.839, 7.968, 19.446], [2.938, 2.732, 22.016], [3.257, 4.581, 17.898], [6.068, 0.918, 17.408], [9.601, 7.978, 21.548], [8.586, 4.202, 17.709], [1.899, 6.25, 18.443], [7.298, 9.725, 18.256], [4.348, 7.979, 21.538], [9.262, 0.738, 14.442], [0.428, 6.661, 15.72], [7.764, 9.938, 13.774], [1.343, 8.32, 14.0], [6.753, 8.374, 15.191], [1.865, 1.51, 11.175], [3.922, 8.23, 13.791], [0.681, 1.232, 15.555], [5.611, 6.126, 16.133], [3.219, 2.751, 19.866], [5.617, 8.536, 11.36], [7.19, 6.18, 17.74], [1.934, 9.598, 17.883], [4.247, 4.617, 16.001], [3.421, 7.622, 17.779], [9.833, 3.161, 14.544], [0.595, 9.536, 16.057], [3.239, 6.235, 19.947], [4.493, 9.846, 12.545], [10.125, 4.712, 15.991]]}, "run_times": ["melt and quench of 2 cells with the learned potential PET-MAD, 64 runs (164 atoms): 2,737 to 4,659 s each on 4 vCPUs (AMD EPYC, Intel Xeon).", "r²SCAN relaxation, 128 runs (164 atoms): 130 to 1,307 s each on 16 vCPUs (AMD EPYC, Intel Xeon).", "HSE06 single point, 4 runs (164 atoms): 473 to 563 s each on 16 vCPUs (AMD EPYC)."]}